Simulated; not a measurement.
{"formula": "RhZr6Br15", "space_group": "Im-3m", "property": "refractive index and optical absorption", "method": {"name": "r²SCAN+rVV10 by independent particles, moved to HSE06's gap, without excitons, local fields, phonons or spin–orbit coupling", "program": "dft", "known_error": "In our tests on 54 crystals with direct gaps over 1.2 eV, it missed the refractive index measured below the gap by 3% on average, while Abbe numbers were about a quarter too high, and absorption near the edge was often only half the measured."}, "notes": ["The onsets share the error of HSE06's gap. In our tests on 13 compounds of Ru, Rh or Os without moments, to which it gave under 2.3 eV, HSE06's gap was always wider than the measured one, by 0.35 eV on average.", "The remaining notes are on the crystal's structure and ground state.", "In our tests on compounds of Rh, Ir, Pd, Pt or Au with oxygen or a halogen, the gap in r²SCAN+rVV10 was typically 30 to 50% narrower than HSE06's, which may itself be too wide."], "caution": "Some of these results are doubtful; see the notes after them.", "structure": {"cell": {"a": 10.757}, "sites": [["Rh", "2a", 0, 0, 0], ["Zr", "12e", 0.2387, 0, 0], ["Br", "6b", 0, 0.5, 0.5], ["Br", "24h", 0, 0.2502, 0.2502]], "relaxed_in": "r²SCAN+rVV10", "starting_structure": "a guess, made by putting other elements into another crystal's structure, and relaxing or resizing it with learned potentials"}, "values": {"refractive_index_at_long_wavelengths": 2.55, "electronic_permittivity": 6.48, "refractive_index_at_589_nm": 2.86, "abbe_number": null, "onset_of_direct_absorption_at_1_per_μm_eV": 1.57, "onset_above_band_gap_eV": 0.01, "onset_of_direct_absorption_at_10_per_μm_eV": 1.97, "direct_absorption_at_589_nm_per_μm": 16, "efficiency_of_an_ideal_solar_cell_0.5_μm_thick_by_direct_absorption_percent": 30.6}, "ground_state": {"method": "r²SCAN+rVV10", "program": "dft", "energy_above_hull_meV_per_atom": 0, "magnetic_order": "none"}, "notes_on_the_results": {"notes": ["Every transition is moved up by 0.45 eV, which makes the least direct gap 1.57 eV, as in HSE06. That is also its band gap.", "The transition across r²SCAN+rVV10's least direct gap, at Γ, is weak: its Kane energy 2|p|²/m is 0.49 eV, as a mean over polarisations. Several states lie at each end, and the Kane energy is summed over those at one end. The first transition at that point whose mean Kane energy is 1 eV or more lies 0.66 eV higher.", "Up to 9 eV, the mean ε₂, smoothed by 0.1 eV, has 6 peaks, of which the lowest in energy and the most prominent are 4.5 at 2.2 eV, 5.8 at 3.5 eV, 8.3 at 4.7 eV and 5.3 at 8.1 eV.", "Light of 589 nm lies above the direct gap, so the index there is the real part of a complex one, which we haven't tested and which can change fast with the wavelength. The index doesn't rise from 656 nm to 486, where it is 2.99 and 2.61, so it has no Abbe number.", "Sunlight (AM1.5G) offers 26.6 mA/cm² above the band gap of 1.57 eV, of which a film 500 nm thick on a mirror, with no reflection at its front, absorbs 26.2. With only the radiative loss of a perfect absorber with that gap, a film's efficiency would be 30.6%.", "Spin–orbit coupling, which is left out, narrows the band gap by 0.05 eV, and may move the onsets by as much."]}, "run_times": {"this_property": ["HSE06 single point with band energies (22 atoms, 3×3×3 k-mesh, bands at 3 k-points): 48 s on 16 vCPUs (Intel Xeon).", "r²SCAN+rVV10 single point with independent-particle optics (22 atoms, 3×3×3 k-mesh, 242 bands, k·p interpolation between the k-points): 74 s on 4 vCPUs (Intel Xeon).", "r²SCAN+rVV10 single point with independent-particle optics (22 atoms, 3×3×3 k-mesh, 1 k-point for the optics, 69 empty bands): 46 s on 4 vCPUs (Intel Xeon).", "Together these used 21 vCPU-minutes."]}}